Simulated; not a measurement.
{"formula": "LiH", "space_group": "Fm-3m", "property": "the elastic constants, and the bulk, shear and Young's moduli", "method": {"name": "small strains, starting from the crystal as relaxed in r²SCAN", "program": "our DFT code", "run_in": "r²SCAN", "as_run": ["Our DFT code strained the relaxed crystal, in r²SCAN."], "in_general": "The cell is strained slightly along each independent direction, its atoms are relaxed, and the elastic constants are read from the stresses, in the ground state's own method and magnetic order. The moduli are Hill's means for a dense polycrystal at 0 K. They say how a perfect crystal gives at first, and nothing of when it yields or breaks. Our DFT code, VASP or ABINIT gives the forces and stresses, and our own scripts fit the constants to them. Outside our DFT code they also relax the atoms, and they correct VASP's stress for its cutoff."}, "notes": ["Our DFT code strained the relaxed crystal, in r²SCAN."], "values": {"bulk_modulus_in_GPa": 36, "shear_modulus_in_GPa": 44, "Young's_modulus_in_GPa": 94}, "structure": {"cell": {"a": 4.006}, "sites": [["Li", "4a", 0, 0, 0], ["H", "4b", 0.5, 0.5, 0.5]], "relaxed_in": "r²SCAN", "starting_structure": "a measured one, of the deuterated compound, from the Crystallography Open Database"}, "notes_on_the_results": {"notes": ["Elastic constants in GPa (atoms relaxed under strains of about 1%): C₁₁ = 83.3, C₁₂ = 12.6, C₄₄ = 51.6.", "A polycrystal, by Hill's mean: bulk modulus 36.1 GPa, shear modulus 44.4 GPa, Young's modulus 94.4 GPa, Poisson's ratio 0.06."]}, "run_times": {"this_calculation": ["Our DFT code, r²SCAN relaxation in a fixed cell for the elastic constants, 2 runs (2 atoms, 10×10×10 k-mesh, 1 step): 1 s each on 4 vCPUs (Intel Xeon)."]}}